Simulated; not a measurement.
{"formula": "TiSi", "space_group": "Pnma", "property": "optical response and colour of a metal", "method": {"name": "r²SCAN", "program": "dft", "known_error": "In our tests on 21 metals, its reflectance near 633 nm missed the measured one by 4 percentage points in the median, but by 19 to 28 in copper, TiN and AuAl₂, and in an earlier test by 38 in VN."}, "notes": ["The spectrum is that of independent particles, without local fields or spin–orbit coupling. The free electrons' damping isn't calculated, but taken as 0.1 eV. The transitions between bands are smeared by 0.1 eV, and their lifetimes, which would smooth peaks and dips, are left out.", "A reflectance is a flat surface's at normal incidence, and the colour is that of its mirror reflection in daylight. They and ε are means over polarisations. The film is free-standing and has that mean ε, and the sunlight is AM1.5G. The sphere is far smaller than the wavelength, and a value for a range is a mean over photon energy.", "The lowest plasmon is taken as the first energy at which ε₁ rises through zero with an ε₂ under 2, or under 5 if that zero is sharp. The strongest peak of energy loss can lie far higher. Over 8 eV ε₁ often grazes zero, so the plasmon can be many eV wide, and another zero could have counted. Its energy hasn't been tested against measurement."], "values": {"unscreened_plasma_energy_of_free_electrons_eV": 2.52, "polarisation_of_plasmon_and_onset": "none, as they are those of the mean ε", "lowest_plasmon_eV": 18.93, "interband_onset_eV": null, "reflectance_percent": {"450 nm": 45, "550 nm": 49, "633 nm": 52, "650 nm": 52}, "permittivity_at_633_nm": {"ε1": 1.7, "ε2": 19}, "interband_ε2": {"0.5 eV": 73, "0.75 eV": 47, "1 eV": 39, "1.25 eV": 31, "1.5 eV": 25, "2 eV": 19, "3 eV": 12, "5 eV": 12}, "colour_CIELAB": {"L*": 76, "a*": 1, "b*": 4, "C*": 4}, "sunlight_absorbed_by_an_opaque_piece_percent": 45, "daylight_through_a_10_nm_film_percent": 27, "width_of_hyperbolic_range_eV": 0.0, "absorption_of_a_small_sphere_in_water_um2_per_um3": {"400 to 700 nm": 15, "700 to 1350 nm": 5.2}, "mean_interband_ε2_from_800_to_2500_nm": 40}, "structure": {"cell": {"a": 6.513, "b": 3.628, "c": 4.99}, "sites": [["Ti", "4c", 0.1759, 0.25, 0.1282], ["Si", "4c", 0.044, 0.25, 0.6449]], "relaxed_in": "r²SCAN", "starting_structure": "a calculated one from the Materials Project"}, "ground_state": {"method": "r²SCAN", "program": "dft", "energy_above_hull_meV_per_atom": 0, "magnetic_order": "none"}, "notes_on_the_results": {"notes": ["The free electrons' plasma energy is 2.52 eV (2.5 along a, 2.6 along b and 2.5 along c). The mean ε₁ first rises through zero at 0.28 eV, but with an ε₂ of 114 that is too damped to count as a plasmon. The lowest zero that is sharp, or has little loss, is the plasmon at 18.93 eV.", "The mean ε₂ of the transitions between bands is already over 1 at 0.3 eV, the lowest energy that is looked at, so no onset is given. A clear window, in which it stays under 1 just above the plasmon, is looked for only where the plasmon lies under 5 eV.", "The absorption of a small sphere of it in water has no strong, clear peak between 0.5 and 5 eV, but rises to 37 μm² per μm³ by 5 eV. The sphere's plasmon needs ε₁ near −3.5 and a small ε₂.", "From 0.60 eV to 1.85 eV, ε₁ is negative for one polarisation and positive for another, and that is the widest of several such stretches. But to count as hyperbolic it has to be larger in size than ε₂ in both, and no such range is 0.05 eV wide. Within that stretch it comes nearest at 0.98 eV, where ε is 4.3 + 43i along a, −3.8 + 40i along b and 2.6 + 39i along c."]}, "run_times": {"this_property": ["r²SCAN single point with independent-particle optics (8 atoms, 480 k-points, 57 empty bands): 37 min on 4 vCPUs (AMD EPYC)."]}}